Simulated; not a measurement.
{"formula": "PtZnGa2", "space_group": "Cmcm", "property": "orbital make-up of the electronic states", "method": {"name": "r²SCAN, with Löwdin's projections of the states", "program": "our DFT code", "known_error": "In our tests on 61 crystals, our DFT code and VASP agreed within 0.05 eV on a centre and 1 point on a share nine times in ten, but another choice of orbitals often changes a share by 10 to 60% of itself, and typically moves a centre by 0.1 eV, or by 0.3 for an early metal's d and 0.7 for a metal's p."}, "notes": ["Our DFT code projects the states on free atoms' orbitals, made orthogonal by Löwdin's method, and our own script averages over energy, so counts and shares are approximate.", "A shell's centre is the mean energy of the middle 80% of its filled states, over all its element's atoms, and its marks are the means around their 10% and 90% points. Its count includes its share of the bonds, so a formally empty shell has one too.", "In our tests against measurement (in arXiv:1505.05245 and arXiv:2007.11150), r²SCAN put the d states of Zn and Cd 1.6 to 3.2 eV too high.", "Energies are from the Fermi level, and states are counted down to −12 eV, or −17 for Zn 3d, Ga 4s and Ga 4p. A shell may have gaps between its marks, so its centre is a mean and needn't be a level. Weight in a distant band can pull a mark far out, and the centre too.", "Densities of states are of both spins, and are converged to about 5%, except beside narrow peaks and in dips. Those at the Fermi level are averaged over about 0.1 eV, so beside a steep edge they take in its tail.", "The rest of the states lies in shells that aren't named, such as most elements' outer s, or in no orbital, as between the atoms. Most metals' empty p shells aren't projected on, so their neighbours' counts and shares take in part of that weight.", "These states are calculated without spin–orbit coupling, which would split Pt 5d."], "structure": {"cell": {"a": 3.548, "b": 9.024, "c": 8.071}, "sites": [["Pt", "4c", 0, 0.2273, 0.25], ["Zn", "4c", 0, 0.9439, 0.25], ["Ga", "8f", 0, 0.3624, 0.5402]], "relaxed_in": "r²SCAN", "starting_structure": "a calculated one from the Alexandria database"}, "values": {"filled_shells": {"Pt 5d": {"electrons_per_atom": 9.0, "centre_eV": -4.14, "lower_mark_eV": -6.2, "upper_mark_eV": -2.4}, "Zn 3d": {"electrons_per_atom": 10.0, "centre_eV": -7.53, "lower_mark_eV": -7.8, "upper_mark_eV": -6.8}, "Ga 4s": {"electrons_per_atom": 1.2, "centre_eV": -6.71, "lower_mark_eV": -10.2, "upper_mark_eV": -1.9}, "Ga 4p": {"electrons_per_atom": 2.3, "centre_eV": -4.15, "lower_mark_eV": -8.7, "upper_mark_eV": -0.7}}, "states_at_the_fermi_level_per_eV_per_atom": 0.27, "mean_states_per_eV_per_atom_in_ranges_from_the_fermi_level": {"−1.5 to 0 eV": 0.3, "−0.3 to 0 eV": 0.26, "0 to 0.3 eV": 0.28, "0 to 1.5 eV": 0.23}, "shares_at_the_fermi_level_percent": {"Ga 4p": 56, "Pt 5d": 14, "Ga 4s": 8, "Zn 3d": 1, "the rest": 21}, "states_at_the_fermi_level_per_eV_per_atom_of_its_element": {"Pt 5d": 0.15, "Zn 3d": 0.009, "Ga 4s": 0.045, "Ga 4p": 0.3}}, "ground_state": {"method": "r²SCAN", "program": "our DFT code", "energy_above_hull_meV_per_atom": 34, "magnetic_order": "none"}, "notes_on_the_results": {"notes": ["Within 1.5 eV of the Fermi level the density of states, per eV and atom and averaged over about 0.1 eV, is highest (0.34) at −1.15 eV. Within 1.5 eV of the Fermi level it is lowest (0.17) at +1.25 eV."]}, "run_times": {"this_property": ["Our DFT code, r²SCAN single point with density of states (8 atoms, 605 k-points, 3,200-point k-mesh for the density of states): 16 s on 16 vCPUs (AMD EPYC)."]}}